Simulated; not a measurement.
{"formula": "RbI", "space_group": "Fm-3m", "property": "relaxed structure and ground state", "method": {"name": "vdW-DF2", "program": "VASP 6.6.1", "in_general": "The crystal is relaxed with density functional theory in VASP, a plane-wave PAW code, using vdW-DF2, a nonlocal van der Waals functional, with spin. DFT starts from a learned potential's guess (PET-MAD or PET-OMat) where that lies near the starting structure, and from the starting structure too where the guess goes far. A few collinear magnetic orders are tried wherever a moment survives, and the relaxation keeps the starting symmetry unless such an order lowers it. All this is at 0 K, for perfectly ordered crystals, without zero-point energy, spin–orbit coupling or a Hubbard U. VASP gives the energies, forces and stresses, and our own optimiser moves the atoms and the cell, with the stress corrected for the finite cutoff.", "caveats": ["Spin–orbit coupling, which is left out, may narrow this gap. In our tests on 207 iodides, pooled over methods from PBE and r²SCAN to hybrids and G₀W₀, it took 0.2 eV off the gap in the median, and up to 0.5."]}, "values": {"volume_Å3_per_atom": 52.21, "density_g_per_cm3": 3.38, "formation_energy_eV_per_atom": -1.624, "band_gap_eV": 3.41, "least_direct_gap_eV": 3.41, "magnetic_order": "none"}, "structure": {"cell": {"a": 7.475}, "sites": [["Rb", "4a", 0, 0, 0], ["I", "4b", 0.5, 0.5, 0.5]], "relaxed_in": "vdW-DF2", "starting_structure": "a measured one from the Crystallography Open Database", "before_relaxation": {"space_group": "Fm-3m", "cell": {"a": 7.329}, "sites": [["Rb", "4a", 0, 0, 0], ["I", "4b", 0.5, 0.5, 0.5]]}}, "measured": ["Measured at an unlisted temperature: a = 7.342 Å (Wyckoff, Crystal Structures, volume 1, 1963; COD 9008710). The relaxed volume is 5.5% larger.", "The calculation began from the structure of COD 9009738 (the Crystallography Open Database).", "That cell is probably in kX units, and so 0.2% too short, which makes its volume 0.6% too small."], "notes_on_the_results": {"notes": ["Relaxed RbI: space group Fm-3m, 2 atoms in the primitive cell, 52.21 Å³ per atom, 3.38 g/cm³", "Neighbours: Rb has 6 I at 3.74 Å [RbI₆ octahedron]. I has 6 Rb at 3.74 Å.", "Formation energy: −1.624 eV per atom, from bcc Rb (space group Im-3m) and solid I₂ (space group Cmce).", "Magnetism: no moments survive from a start with parallel spins.", "Band gap (vdW-DF2): 3.41 eV, direct, at Γ. Spin–orbit coupling, which is left out, may narrow this gap. In our tests on 207 iodides, pooled over methods from PBE and r²SCAN to hybrids and G₀W₀, it took 0.2 eV off the gap in the median, and up to 0.5."]}, "run_times": {"this_calculation": ["VASP, vdW-DF2 single point (2 atoms, 4×4×4 k-mesh, spin-polarised, light settings): 20 s on 16 vCPUs (AMD EPYC).", "The learned potential PET-OMat, finite-difference Hessian to precondition DFT's relaxation, 2 runs (2 atoms): 6 to 10 s each on 4 vCPUs (AMD EPYC).", "VASP, vdW-DF2 relaxation, 2 runs (2 atoms): 49 s (6×6×6 k-mesh, 3 steps) and 53 s (4×4×4 k-mesh, 4 steps) on 16 vCPUs (AMD EPYC).", "VASP, vdW-DF2 single point with band energies (2 atoms, 5×5×5 k-mesh, bands at 31 k-points): 20 s on 16 vCPUs (Intel Xeon).", "Together these used 39 vCPU-minutes."]}}